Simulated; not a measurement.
{"formula": "MgCd2O3", "space_group": "Cmc2_1", "property": "surface energy and band edges", "of": {"face": "(1 0 0)", "termination": "Cd, with O at 0.10 Å beneath it as cut"}, "method": {"name": "r²SCAN on a slab, with HSE06 for the band edges that are marked so", "program": "dft", "known_error": "In our tests on ten faces, ionisation energies were on average 0.4 eV off in HSE06 and 0.8 in r²SCAN, and up to 1.1 and 1.7 too low (MgO), and seven faces' affinities 0.3 and 0.4 eV off on average, and up to 0.9 and 1.2; the surface energy is untested."}, "notes": ["The band edges are the crystal's own, and leave out the face's states in the gap.", "The cut breaks 12.1 Cd–O (2.20 Å) bonds per nm², for the two new faces together.", "The slab is bare and stoichiometric. A learned potential (PET-OMat) chose its cut and starting positions, from which r²SCAN relaxed it, with its middle held. A reconstruction may have been missed.", "The remaining notes are on the crystal's structure and ground state.", "The gap of an oxide of Zn, Cd, In or tetravalent Sn in r²SCAN is often half the real one."], "structure": {"cell": {"a": 10.557, "b": 6.084, "c": 5.445}, "sites": [["Mg", "4a", 0, 0.1609, 0], ["Cd", "8b", 0.1628, 0.3277, 0.4904], ["O", "4a", 0, 0.1365, 0.3602], ["O", "8b", 0.1534, 0.3209, 0.9004]], "relaxed_in": "r²SCAN", "starting_structure": "a calculated one from the Alexandria database", "slab": {"atoms": 36, "thickness_A": 15.8, "surface_cell": {"a": 5.44, "b": 6.08, "gamma": 90.0}}}, "values": {"surface_energy_J_per_m2": 1.03, "ionisation_energy_eV": 6.11, "electron_affinity_eV": 4.81, "ionisation_energy_hse06_eV": 6.72, "electron_affinity_hse06_eV": 4.44, "gap_at_face_eV": 1.18, "filled_surface_states_above_valence_top_eV": 0.12, "tensile_surface_stress_averaged_over_directions_N_per_m": 0.0, "outer_atoms_move_out_from_slab_middle_A": {"Cd": -0.18}}, "ground_state": {"method": "r²SCAN", "program": "dft", "energy_above_hull_meV_per_atom": 85, "magnetic_order": "none"}, "run_times": {"this_property": ["The learned potential PET-OMat, first guess at the structure, which DFT may not use (12 atoms): 11 s on 4 vCPUs (AMD EPYC).", "The learned potential PET-OMat, screening and relaxations of candidate slabs, 4 runs (at most 128 atoms): from 64 s (1 face) to 4.9 min (13 faces) on 16 vCPUs, summing to 8.5 min.", "r²SCAN relaxation in a fixed cell, 2 runs (24 atoms, 9 k-points, cell with vacuum): 21 s (5 steps) and 22 s (4 steps) on 4 vCPUs.", "r²SCAN relaxation in a fixed cell, 4 runs (cell with vacuum): from 22 s (36 atoms, 9 k-points, 4 steps) to 57 s (72 atoms, 6 k-points, 5 steps) on 16 vCPUs (AMD EPYC), summing to 2.2 min.", "r²SCAN single point, 11 runs: from 5 s (12 atoms, 64 k-points) to 60 s (36 atoms, 16 k-points, cell with vacuum) on 4 vCPUs, summing to 5.0 min.", "r²SCAN single point, 10 runs: from 21 s (36 atoms, 16 k-points, cell with vacuum) to 3.9 min (72 atoms, 54 k-points, cell with vacuum) on 16 vCPUs (AMD EPYC), summing to 9.7 min.", "r²SCAN single point with band energies, 3 runs (cell with vacuum): from 45 s (36 atoms, 16 k-points, bands at 22 k-points) to 1.8 min (72 atoms, 8 k-points, bands at 18 k-points) on 16 vCPUs (AMD EPYC), summing to 3.6 min.", "r²SCAN single point with band energies, 2 runs (12 atoms, bands at 1 k-point): 9 s (48 k-points) and 12 s (90 k-points) on 4 vCPUs (AMD EPYC).", "HSE06 single point with band energies (12 atoms, 90 k-points, bands at 1 k-point): 80 s on 16 vCPUs (Intel Xeon).", "HSE06 single point, 3 runs (6 k-points, cell with vacuum): from 2.1 min (24 atoms) to 27 min (48 atoms) on 16 vCPUs (AMD EPYC), summing to 31 min.", "Together these used 16 vCPU-hours.", "These runs were for 5 cuts of its faces together."]}}